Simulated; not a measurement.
{"formula": "Sr2Pt(OH)8", "space_group": "P2_1/c", "property": "point defect", "of": {"defect": "F on O's site", "site_is_one_of": [["O", "4e", 0.0173, 0.1691, 0.8747], ["O", "4e", 0.118, 0.5616, 0.2478], ["O", "4e", 0.3471, 0.0263, 0.2354], ["O", "4e", 0.4423, 0.7298, 0.4725]]}, "method": {"name": "r²SCAN supercell at one k-point, searched from several starting structures in PBEsol, corrected for its size, and set against HSE06's band edges", "program": "VASP 6.6.1, with our DFT code for the band edges and the permittivity, and pydefect 0.10.1 for the correction"}, "notes": ["Charges from +1 to −1 were calculated, in a supercell of 114 atoms whose images lie 10.0 Å apart. There, at one mean-value k-point, away from Γ, VASP relaxed 13 defect structures with PBEsol, and then, with r²SCAN, the best at each charge that the defect held. A relaxation stops, often at its first step in the second functional, once it is predicted to gain under 4 meV more in the first or 8 meV in the second, and that gain is counted. One that runs out of steps may have up to 50 meV left. The size correction (after Kumagai and Oba) uses a static permittivity of 6.8 to 9.0 by axis. Of the four sites that O has, only three were calculated.", "The band edges are HSE06's, by our DFT code, 4.6 eV apart. Aligned by the mean electrostatic potential, HSE06's valence-band top lies 1.00 eV below r²SCAN's, and its conduction-band bottom 0.54 eV above r²SCAN's, whose gap is 3.03 eV with the supercell's settings. These values leave out spin–orbit coupling, which narrows the ground state's gap by 0.02 eV. Unless it is said below, a deep level stays put while those edges move, so its depth changes by that edge's shift.", "Only the nearest neighbours are listed, so longer bonds may be left out.", "The remaining notes are on the crystal's structure and ground state.", "In our tests on compounds of Rh, Ir, Pd, Pt or Au with oxygen or a halogen, the gap in r²SCAN was typically 30 to 50% narrower than HSE06's, which may itself be too wide."], "caution": "Some of these results are doubtful; see the notes after them.", "structure": {"cell": {"a": 5.973, "b": 11.013, "c": 5.987, "beta": 113.07}, "sites": [["Sr", "4e", 0.2726, 0.1277, 0.6049], ["Pt", "2a", 0, 0, 0], ["O", "4e", 0.0173, 0.1691, 0.8747], ["O", "4e", 0.118, 0.5616, 0.2478], ["O", "4e", 0.3471, 0.0263, 0.2354], ["O", "4e", 0.4423, 0.7298, 0.4725], ["H", "4e", 0.1471, 0.6924, 0.734], ["H", "4e", 0.2398, 0.6253, 0.3354], ["H", "4e", 0.3643, 0.7396, 0.0751], ["H", "4e", 0.4106, 0.0872, 0.1586]], "relaxed_in": "r²SCAN", "starting_structure": "a calculated one from the Materials Project"}, "values": {"stable_charges": null, "transition_levels": null, "formation_energy_with_fermi_level_at_valence_band_top_eV": null, "formation_energy_with_fermi_level_in_mid_gap_eV": null}, "ground_state": {"method": "r²SCAN", "program": "our DFT code", "energy_above_hull_meV_per_atom": 0, "magnetic_order": "none"}, "notes_on_the_results": {"notes": ["The defect's levels aren't settled, since at a charge of +1 and −1 a run didn't finish or didn't settle.", "The study goes on without counting those runs of the defect, so none of the numbers below is settled. As the Fermi level rises through the gap, the defect's charge goes from +1 to 0, then −1. (+1/0) lies 2.53 eV above the valence-band top and 2.04 eV below the conduction-band bottom. (0/−1) lies 2.58 eV above the valence-band top and 1.99 eV below the conduction-band bottom.", "At a charge of +1, it has 1 H at 1.66 Å and 1 Pt at 2.06 Å, where O had 1 H at 0.98 Å and 1 Pt at 2.03 Å, and one H atom has moved 0.8 Å away from the defect's site. At a charge of 0, with one unpaired electron and 68% of the atoms' spin on one Pt, it has 1 H at 1.50 Å, where O had 1 H at 0.98 Å, and lies 0.5 Å off the site, and one H atom has moved 0.8 Å away from the defect's site. At a charge of −1, it has 3 H at 1.61 to 2.33 Å and 2 Sr at 2.37 to 2.41 Å, where O had 1 H at 0.98 Å, and lies 1.0 Å off the site, and one H atom has moved 1.2 Å off its site.", "Formation energy, not settled: 1.51 eV with the Fermi level in mid-gap (−0.78 eV at the valence-band top and −0.23 eV at the conduction-band bottom), under the conditions of growth that favour the defect most, with chemical potentials, counted from the elements at 0 K, of −3.46 eV for F and −1.15 eV for O, in equilibrium with elemental Pt, solid SrPt(OH)₆ (structure by analogy), solid SrF₂ from the Materials Project and solid Sr(OH)₂·8H₂O from the Materials Project. Where the energy is below zero, the defect would form until it had moved the Fermi level.", "At a charge of 0 the defect can capture a hole from the valence-band top, which frees 2.53 eV. Its luminescence isn't settled, since its levels aren't, so these numbers are only for information. The atoms then move, by 3.4 amu^½ Å in mass-weighted distance, and give 1.71 eV to phonons, so the emission peaks at 0.82 eV. Of that relaxation, 0.28 eV is the correction for the cell's size, mostly for the ions' polarisation beyond it. The motion and its forces are only those within the cell. By the forces that set off that motion, the phonons' mean energy is 53 meV, and so the Huang–Rhys factor is 32. That makes the band 0.71 eV wide at half its height in the cold, and 0.81 eV at 300 K. The two states' parabolas cross 0.10 eV up, which is the classical barrier to capture without light. Any error in HSE06's gap passes into these energies.", "At a charge of +1 and −1 at least one starting structure didn't settle, or rearranged the whole cell, and is left out. It didn't settle on every site, so a lower one may have been missed."], "on_the_method": {"known_error": "Twenty donors' levels were 0.15 eV from measured ones on average, but the seven deeper than 0.1 eV were 0.4 off and the worst 1.4; formation energies were 0.5 eV off for Schottky and Frenkel pairs, nearly all in halides, and a like calculation of neutral oxygen vacancies was 0.8 eV off."}}, "run_times": {"this_property": ["Our DFT code, r²SCAN single point (38 atoms, 24 k-points): 15 s on 4 vCPUs (Intel Xeon).", "Our DFT code, HSE06 single point with band energies (38 atoms, 18 k-points, bands at 4 k-points): 2.6 min on 16 vCPUs (Intel Xeon).", "Our DFT code, r²SCAN single point with band energies (38 atoms, 60 k-points, bands at 4 k-points): 21 s on 16 vCPUs (Intel Xeon).", "Our DFT code, r²SCAN DFPT Γ-point phonons, permittivity and Born charges with their ground state (38 atoms, 24 k-points, further k-points of its own for the field's response): 82 s on 16 vCPUs (Intel Xeon).", "pydefect, finite-size charge corrections, 12 runs: 2 to 3 s each on 4 vCPUs, summing to 26 s.", "Its runs, timed or not, include those on the perfect crystal, and any on an element, but not those behind its hull of competing phases."]}}